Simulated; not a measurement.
{"formula": "K3PmHo2S6", "space_group": "C2/m", "property": "refractive index and optical absorption", "method": {"name": "r²SCAN+rVV10 by independent particles, moved to HSE06's gap, without excitons, local fields, phonons or spin–orbit coupling", "program": "our DFT code", "known_error": "We have no test with 4f electrons held in the core, and in our tests on 54 other crystals with direct gaps over 1.2 eV, it missed the refractive index measured below the gap by 3% on average."}, "notes": ["The 4f electrons of Pm and Ho are held in the core, so every transition from or to them is missing, and the real crystal can absorb light below these onsets.", "The onsets share the error of HSE06's gap. In our tests on six semiconductors with 4f electrons in the core, HSE06's gap was narrower than the measured one, mostly an edge of absorption, by 0.35 eV on average and by up to 0.6.", "Coordinates of k are in the reciprocal axes of the conventional cell.", "The remaining notes are on the crystal's structure and ground state.", "Pm and Ho are calculated as trivalent, with their 4f electrons held in the core, so those moments and levels are left out. Their PAW files are pslibrary's, regenerated with an added f projector that was set by agreement with VASP.", "The gap in r²SCAN+rVV10 is usually too narrow, but the 4f levels that are left out, above all Pr's and Tb's, can really lie inside a wide gap, and make the real one narrower still."], "values": {"refractive_index_at_long_wavelengths": 2.16, "electronic_permittivity": 4.67, "refractive_index_at_589_nm": 2.26, "refractive_index_at_589_nm_by_polarisation": {"perpendicular to the ab plane": 2.17, "along b": 2.31, "along a": 2.31}, "birefringence_at_long_wavelengths": 0.107, "birefringence_at_589_nm": 0.135, "abbe_number": 15, "onset_of_direct_absorption_at_1_per_μm_eV": 3.83, "onset_above_band_gap_eV": 0.64, "onset_of_direct_absorption_at_10_per_μm_eV": 3.94, "direct_absorption_at_589_nm_per_μm": 0, "efficiency_of_an_ideal_solar_cell_0.5_μm_thick_by_direct_absorption_percent": 0.2}, "structure": {"cell": {"a": 7.004, "b": 12.134, "c": 7.637, "beta": 107.82}, "sites": [["K", "2a", 0, 0, 0], ["K", "4g", 0, 0.3347, 0], ["Pm", "2d", 0, 0.5, 0.5], ["Ho", "4h", 0, 0.1669, 0.5], ["S", "4i", 0.2267, 0, 0.705], ["S", "8j", 0.2393, 0.3292, 0.7053]], "relaxed_in": "r²SCAN+rVV10", "starting_structure": "a calculated one from the Alexandria database"}, "ground_state": {"method": "r²SCAN+rVV10", "program": "our DFT code", "energy_above_hull_meV_per_atom": 3, "magnetic_order_without_4f_moments": "none"}, "notes_on_the_results": {"notes": ["Every transition is moved up by 0.62 eV, which makes the least direct gap 3.60 eV, as in HSE06. The band gap in HSE06 is 3.19 eV, and without phonons nothing is absorbed between the two.", "The transition across r²SCAN+rVV10's least direct gap, at a point near k = (0, 0.89, 0), is forbidden or nearly so: its Kane energy 2|p|²/m is under 0.01 eV. The first transition at that point whose mean Kane energy is 1 eV or more lies 0.35 eV higher.", "The polarisations' onsets lie close together: their spread, from where one reaches 1 per μm to where all do, is 0.06 eV.", "Up to 11 eV, the mean ε₂, smoothed by 0.1 eV, has peaks of 7.3 at 4.6 eV, 7.9 at 7.2 eV and 7.3 at 8.3 eV.", "Sunlight (AM1.5G) offers 1.1 mA/cm² above the band gap of 3.19 eV, of which a film 500 nm thick on a mirror, with no reflection at its front, absorbs 0.1 by direct transitions. With only the radiative loss of a perfect absorber with that gap, a film's efficiency would be 0.2%. With so indirect a gap a real film also absorbs with a phonon's help, as silicon does, and could be far more efficient."]}, "run_times": {"this_property": ["Our DFT code, HSE06 single point with band energies (12 atoms, 36 k-points, bands at 4 k-points): 4.0 min on 16 vCPUs (Intel Xeon).", "Our DFT code, r²SCAN+rVV10 single point with independent-particle optics (12 atoms, 4×4×4 k-mesh, 120 bands, k·p interpolation between the k-points): 1.9 min on 4 vCPUs (Intel Xeon).", "Our DFT code, r²SCAN+rVV10 single point with independent-particle optics (12 atoms, 4×4×4 k-mesh, 1 k-point for the optics, 40 empty bands): 47 s on 4 vCPUs (Intel Xeon).", "Together these used 74 vCPU-minutes."]}}